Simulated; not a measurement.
{"formula": "SrPd2Sb2", "space_group": "P4/nmm", "property": "band gap", "method": {"name": "HSE06, without phonons or spin–orbit coupling, but for the values that name the coupling", "program": "dft", "known_error": "In our tests HSE06 closed several narrow gaps, of up to 0.3 eV, and an optical one of 0.75 eV. A zero can also be false where the real crystal has a lower symmetry."}, "values": {"band_gap_eV": 0.0, "band_gap_with_spin_orbit_eV": 0.0}, "measured": ["Measured: band gap 0 eV (CaBe2Ge2 type, a metal, no gap)."], "structure": {"origin_choice": 2, "cell": {"a": 4.667, "c": 10.771}, "sites": [["Sr", "2c", 0.25, 0.25, 0.2407], ["Pd", "2a", 0.75, 0.25, 0], ["Pd", "2c", 0.25, 0.25, 0.6279], ["Sb", "2b", 0.75, 0.25, 0.5], ["Sb", "2c", 0.25, 0.25, 0.8735]], "relaxed_in": "r²SCAN", "starting_structure": "a calculated one from the Materials Project"}, "ground_state": {"method": "r²SCAN", "program": "dft", "energy_above_hull_meV_per_atom": 0, "band_gap_eV": 0.0, "band_gap_with_spin_orbit_eV": 0.0, "magnetic_order": "none"}, "notes_on_the_results": {"notes": ["When HSE06 is made self-consistent with spin–orbit coupling, there is still no gap."]}, "run_times": {"this_property": ["HSE06 single point with band energies (10 atoms, 64 k-points, bands at 2 k-points): 58 s on 16 vCPUs (AMD EPYC).", "r²SCAN+SOC single point with band energies (10 atoms, 147 k-points, with a search for the band edges over many further k-points): 30 s on 16 vCPUs (AMD EPYC).", "HSE06+SOC single point with band energies (10 atoms, 64 k-points, bands at 1 k-point): 4.8 min on 32 vCPUs (Intel Xeon).", "Together these used 3.0 vCPU-hours."]}}